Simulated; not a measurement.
{"formula": "Sr3Pd4Sn4", "space_group": "C2/m", "property": "relaxed structure and formation energy", "method": {"name": "r²SCAN", "program": "dft", "known_error": "On alloys and other crystals with few anions or none in our tests, it missed measured formation enthalpies by 0.05 eV per atom and volumes by 1.5% on average. Its competing phases and elements may have used any of our builds. Put on one zero, their energies agreed within 0.13 meV per atom in nine of ten, but about one magnetic run in fifty ended in another state."}, "notes": ["A learned potential took the relaxation's first steps, and DFT finished it. No distortion of lower symmetry was looked for, except any that an order of spins or orbitals brings, so the crystal may be unstable against one.", "The values with spin–orbit coupling rest on a further run, with no atom moved. All the others leave it out.", "The hull is built from a list of measured and predicted phases of these elements, in the same method. Most of those were relaxed by a learned potential and then loosely by DFT, which in a few left the potential's cell as it was.", "In our tests the cohesive energies of 22 transition metals missed by 0.4 eV per atom on average, and a compound carries its elements' errors in proportion.", "The states at the Fermi level are averaged over about 0.1 eV.", "A label such as Sr1 counts that element's sites, in the structure's order.", "The formation energy is relative to fcc Sr (ferromagnetic in r²SCAN, unlike the real metal; the moments lower that metal by about 8 meV per Sr atom), fcc Pd (ferromagnetic in r²SCAN, unlike the real metal; the moments lower that metal by about 10 meV per Pd atom) and grey Sn.", "Our list of phases has no other structure of this formula, so none was compared.", "r²SCAN puts grey tin, the reference for Sn, about 0.1 eV per atom too far below white tin, the metal (against the real difference in Mehl et al., arXiv:2010.07168). So a metal's formation energy can be about 0.1 eV too high for each Sn atom, as our fit to measured intermetallics also finds, with a wide scatter. That changes its energy above the hull only where elemental Sn is a competing phase."], "values": {"formation_energy_eV_per_atom": -0.754, "energy_above_hull_meV_per_atom": 26, "cohesive_energy_eV_per_atom": 3.92, "band_gap_eV": 0.0, "states_at_fermi_level_per_eV_per_atom": 0.46, "unenhanced_sommerfeld_coefficient_mJ_per_K2_per_mol_of_atoms": 1.08, "density_g_per_cm3": 6.77, "volume_Å3_per_atom": 25.92, "magnetic_order": "none", "formation_energy_with_spin_orbit_eV_per_atom": -0.751, "band_gap_with_spin_orbit_eV": 0.0, "states_at_fermi_level_with_spin_orbit_per_eV_per_atom": 0.46, "dimensions_of_bonding": 3, "is_polar": false, "nearest_neighbours_Å": {"Pd–Sn": 2.64, "Sr–Pd": 3.33}, "neighbours": {"Sr1": "4 Pd at 3.54 Å and 8 Sn at 3.58 Å", "Sr2": "8 Pd at 3.33 to 3.66 Å and 6 Sn (2 at 3.44, 2 at 3.53 and 2 at 3.60 Å) [1 more Sn at 3.94 Å]", "Pd1": "4 Sn (2 at 2.65, 1 at 2.66 and 1 at 2.68 Å), 2 Pd at 3.08 Å and 4 Sr (1 at 3.33, 2 at 3.57 and 1 at 3.66 Å) [2 more Pd at 3.52 Å]", "Pd2": "3 Sn (2 at 2.64 and 1 at 2.65 Å) and 6 Sr (2 at 3.50, 2 at 3.54 and 2 at 3.55 Å)", "Sn1": "5 Pd at 2.64 to 2.68 Å and 4 Sr (2 at 3.53 and 2 at 3.60 Å) [1 more Sr at 3.94 Å]", "Sn2": "2 Pd at 2.64 and 2.65 Å, 1 Sn at 2.80 Å and 6 Sr (2 at 3.44 and 4 at 3.58 Å)"}, "lowest_mixture_of_other_formulas": [{"formula": "SrPdSn", "space_group": "P2_1/c", "share_of_atoms": 0.545, "formation_energy_eV_per_atom": -0.808, "structure_is_from": "Alexandria"}, {"formula": "SrPd2Sn2", "space_group": "P2_1/m", "share_of_atoms": 0.455, "formation_energy_eV_per_atom": -0.747, "structure_is_from": "OQMD"}], "energy_above_that_mixture_meV_per_atom": 26}, "structure": {"cell": {"a": 26.653, "b": 4.665, "c": 4.643, "beta": 98.9}, "sites": [["Sr", "2a", 0, 0, 0], ["Sr", "4i", 0.1492, 0, 0.6408], ["Pd", "4i", 0.2482, 0, 0.2819], ["Pd", "4i", 0.3987, 0, 0.9101], ["Sn", "4i", 0.2985, 0, 0.8238], ["Sn", "4i", 0.4468, 0, 0.4533]], "relaxed_in": "r²SCAN", "before_relaxation": {"source": "a calculated one from the Alexandria database", "space_group": "C2/m", "cell": {"a": 26.702, "b": 4.663, "c": 4.722, "beta": 98.86}, "sites": [["Sr", "2a", 0, 0, 0], ["Sr", "4i", 0.1499, 0, 0.6415], ["Pd", "4i", 0.249, 0, 0.2852], ["Pd", "4i", 0.3998, 0, 0.9128], ["Sn", "4i", 0.299, 0, 0.8266], ["Sn", "4i", 0.4462, 0, 0.4537]]}}, "notes_on_the_results": {"notes": ["The relaxed crystal is itself among the listed phases, one from Alexandria.", "No lower state came from starting with parallel or opposed spins."]}, "run_times": {"relaxation_and_ground_state": ["The learned potential PET-MAD, first guess at the structure, which DFT may not use (11 atoms): 11 s on 4 vCPUs (AMD EPYC).", "r²SCAN single point, 3 runs (11 atoms): from 29 s (120 k-points, light settings) to 33 s (35 k-points, spin-polarised) on 4 vCPUs (Intel Xeon), summing to 92 s.", "r²SCAN single point, 9 runs: from 8 s (11 atoms, 120 k-points, spin-polarised, light settings) to 28 s (11 atoms, 324 k-points) on 16 vCPUs, summing to 2.1 min.", "r²SCAN relaxation, 2 runs (11 atoms, 5 steps): 18 s (128 k-points) and 35 s (324 k-points) on 16 vCPUs (Intel Xeon).", "r²SCAN single point with band energies (11 atoms, 168 k-points, bands at 214 k-points): 18 s on 16 vCPUs (AMD EPYC).", "r²SCAN single point with density of states (11 atoms, 100 k-points, 800-point k-mesh for the density of states): 15 s on 16 vCPUs (Intel Xeon).", "r²SCAN+SOC single point with density of states (11 atoms, 100 k-points, 800-point k-mesh for the density of states): 57 s on 16 vCPUs (AMD EPYC).", "Together these used 79 vCPU-minutes."]}}